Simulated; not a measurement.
{"material": "amorphous Zn₀.₈Ta₀.₂O₁.₃ on InSb", "family": "amorphous insulators on silicon, germanium and other cubic channels", "design": {"channel": "InSb", "host": "Zn", "guest": "Ta", "share": 0.2, "nitrogen": 0}, "what": "one cell of amorphous Zn₀.₈Ta₀.₂O₁.₃", "formula": "Ta10Zn40O65", "method": "Quenched from the melt with the learned potential PET-MAD, which also gave the vibrations, and relaxed with its cell in r²SCAN (our DFT code). The gap with vibrations is from one snapshot, so its difference from the gap at rest is noisy. A gap is at Γ. It passes over one filled level for every 20 anions, and up to as many empty ones that are spread over fewer than ten atoms. The optical permittivity is from r²SCAN in VASP.", "check_against_measurements": {"summary": "This method failed its check, against internal photoemission from one group on 12 channels and photoemission from seven groups on silicon. Between channels, a change in the insulator's conduction edge over the channel's valence edge was 0.68 eV off (root mean square), where 0.5 was allowed and predicting no change gives 0.70. A change of insulator was 0.69 eV off for electrons, against 0.64, and 0.87 for holes, against 0.92. Without silica, both were about twice as far off as predicting no change. Against internal photoemission, the conduction edges of insulators other than silica lay 0.5 eV too low on silicon, on average, and 0.5 eV too high on germanium. Barriers for holes were 0.7 eV too high on average, and Al₂O₃'s and HfO₂'s on silicon 0.9 to 2.3 eV too high. Nine of the alloy channels weren't compared, SiGe among them. The channel's gap, which the barrier for electrons subtracts, is unchecked, as are the density, the permittivity and the bonds.", "properties": {}}, "caveats": ["By our own rule, a cell is partly crystallised if its cations' strongest Bragg peak is over half a perfect crystal's. Glassy ones have 0.15 to 0.4 of it, and some lie between.", "The hybrid's gaps of these glasses can miss those of real films by about 2 eV either way. Silica's is 9.9 eV against a measured 8.9 (Afanas'ev and Stesmans, 2000)."], "quench_ps": 14.1, "partly_crystallised": false, "density_g_cm3": 5.996, "optical_permittivity_zz": 3.858, "gap_ev": {"r2scan": 2.447, "hse06": 3.675, "dielectric_dependent_pbe0": 4.503, "dielectric_dependent_pbe0_with_vibrations": 4.263}, "cations": {"Ta": {"anions_around": 5.6, "median_bond_angstrom": 1.967}, "Zn": {"anions_around": 4.05, "median_bond_angstrom": 1.985}}, "largest_force_left_ev_angstrom": 0.02, "structure_from_learned_potential": {"lattice_angstrom": [[11.531, 0.0, 0.0], [0.0, 11.531, 0.0], [0.0, 0.0, 11.531]], "sites_fractional": [["O", 0.7578, 0.3414, 0.4487], ["Zn", 0.8708, 0.4723, 0.4334], ["Zn", 0.4094, 0.4861, 0.6465], ["O", 0.5449, 0.1009, 0.4745], ["Zn", 0.2693, 0.2026, 0.1938], ["O", 0.8837, 0.9524, 0.6364], ["Zn", 0.609, 0.4119, 0.4936], ["Zn", 0.2319, 0.0879, 0.4244], ["O", 0.075, 0.8742, 0.366], ["O", 0.9502, 0.9671, 0.1515], ["O", 0.372, 0.1794, 0.3391], ["O", 0.8873, 0.7121, 0.689], ["O", 0.6048, 0.2494, 0.2558], ["O", 0.9023, 0.7315, 0.2026], ["O", 0.1532, 0.0303, 0.7957], ["Zn", 0.112, 0.9551, 0.2116], ["Zn", 0.9463, 0.0549, 0.0089], ["O", 0.4988, 0.4953, 0.2053], ["O", 0.6761, 0.0106, 0.2895], ["Zn", 0.8259, 0.8193, 0.561], ["Zn", 0.9525, 0.8156, 0.0561], ["Ta", 0.6767, 0.716, 0.931], ["Zn", 0.6413, 0.4511, 0.7809], ["Zn", 0.2013, 0.6749, 0.6921], ["Zn", 0.2052, 0.7104, 0.1652], ["O", 0.2457, 0.5109, 0.6728], ["Ta", 0.6291, 0.5913, 0.2359], ["Zn", 0.9139, 0.0782, 0.5454], ["Zn", 0.423, 0.318, 0.8802], ["Zn", 0.309, 0.3155, 0.4409], ["O", 0.3551, 0.6844, 0.4123], ["O", 0.5697, 0.5767, 0.4083], ["O", 0.1297, 0.6999, 0.5441], ["O", 0.9341, 0.1185, 0.3866], ["O", 0.2432, 0.4534, 0.366], ["Ta", 0.1714, 0.897, 0.9186], ["O", 0.4702, 0.0094, 0.1978], ["O", 0.5788, 0.3146, 0.9812], ["O", 0.107, 0.2939, 0.1591], ["Zn", 0.2907, 0.437, 0.0683], ["O", 0.7312, 0.2926, 0.7719], ["Ta", 0.699, 0.2251, 0.9121], ["O", 0.6161, 0.7532, 0.2698], ["O", 0.9403, 0.2084, 0.6428], ["Ta", 0.5316, 0.1157, 0.3168], ["O", 0.1302, 0.7799, 0.0242], ["O", 0.8391, 0.8657, 0.3947], ["O", 0.7573, 0.4977, 0.2662], ["Zn", 0.2007, 0.5899, 0.4476], ["Zn", 0.3988, 0.5131, 0.3443], ["Ta", 0.971, 0.3343, 0.0472], ["Ta", 0.0283, 0.2322, 0.306], ["O", 0.5895, 0.0988, 0.8731], ["O", 0.1829, 0.0137, 0.0443], ["O", 0.488, 0.4093, 0.7652], ["Zn", 0.0374, 0.162, 0.7717], ["O", 0.3626, 0.2973, 0.1068], ["Zn", 0.8506, 0.0033, 0.2847], ["Zn", 0.7367, 0.6313, 0.6589], ["O", 0.098, 0.6482, 0.3083], ["O", 0.2792, 0.43, 0.9036], ["Zn", 0.2462, 0.9586, 0.6766], ["Zn", 0.7647, 0.3115, 0.2839], ["O", 0.9939, 0.9123, 0.9077], ["O", 0.5071, 0.8652, 0.4543], ["Zn", 0.3454, 0.9407, 0.1104], ["Ta", 0.1564, 0.4423, 0.8015], ["O", 0.1404, 0.2987, 0.7286], ["O", 0.8647, 0.6958, 0.9761], ["O", 0.6732, 0.6167, 0.0781], ["O", 0.5257, 0.7109, 0.8824], ["O", 0.4406, 0.4056, 0.4946], ["Zn", 0.6864, 0.9691, 0.9117], ["O", 0.6678, 0.7439, 0.5518], ["Ta", 0.506, 0.7061, 0.4974], ["O", 0.0339, 0.4145, 0.9182], ["Zn", 0.1977, 0.1556, 0.9434], ["O", 0.6629, 0.855, 0.0347], ["O", 0.8969, 0.6406, 0.4511], ["Zn", 0.8557, 0.5925, 0.113], ["O", 0.1536, 0.2358, 0.4579], ["O", 0.896, 0.2417, 0.1987], ["O", 0.3503, 0.9091, 0.9445], ["Zn", 0.8939, 0.8713, 0.7795], ["O", 0.2341, 0.8074, 0.7826], ["Zn", 0.9948, 0.6099, 0.6027], ["O", 0.0688, 0.5889, 0.7805], ["O", 0.3428, 0.1787, 0.8854], ["Zn", 0.4163, 0.8007, 0.8023], ["O", 0.9563, 0.4463, 0.5899], ["Zn", 0.2447, 0.8272, 0.4023], ["O", 0.4439, 0.667, 0.6395], ["O", 0.8174, 0.3185, 0.9975], ["O", 0.1543, 0.1093, 0.2732], ["O", 0.2266, 0.5545, 0.1448], ["O", 0.6994, 0.4761, 0.621], ["Zn", 0.4607, 0.987, 0.5598], ["Zn", 0.4315, 0.0466, 0.8542], ["Zn", 0.5208, 0.3374, 0.1353], ["Zn", 0.1081, 0.4849, 0.245], ["O", 0.2582, 0.8555, 0.2266], ["Ta", 0.9694, 0.7477, 0.3478], ["O", 0.4194, 0.9495, 0.7146], ["O", 0.7962, 0.0926, 0.9516], ["Zn", 0.67, 0.8646, 0.3939], ["O", 0.2804, 0.9611, 0.5125], ["O", 0.0327, 0.1887, 0.9508], ["Zn", 0.9181, 0.6209, 0.8406], ["Zn", 0.6008, 0.8985, 0.1747], ["Zn", 0.0608, 0.3172, 0.5724], ["O", 0.0034, 0.3829, 0.3591], ["O", 0.7338, 0.8339, 0.8243], ["Zn", 0.8187, 0.3401, 0.627], ["O", 0.7322, 0.5837, 0.8332], ["O", 0.965, 0.4735, 0.1333]]}, "structure_after_r2scan": {"lattice_angstrom": [[11.375, -0.126, 0.186], [-0.126, 11.657, 0.108], [0.186, 0.108, 11.419]], "sites_fractional": [["O", 0.7702, 0.3508, 0.4343], ["Zn", 0.8974, 0.4569, 0.4544], ["Zn", 0.3975, 0.4038, 0.6479], ["O", 0.5217, 0.1051, 0.4485], ["Zn", 0.2954, 0.2325, 0.142], ["O", 0.8536, 0.9657, 0.6428], ["Zn", 0.6292, 0.4249, 0.489], ["Zn", 0.2527, 0.0911, 0.4007], ["O", 0.0401, 0.8527, 0.3773], ["O", 0.9241, 0.9457, 0.1612], ["O", 0.3722, 0.1933, 0.2913], ["O", 0.9082, 0.7037, 0.7164], ["O", 0.6168, 0.2526, 0.2379], ["O", 0.8037, 0.7177, 0.2384], ["O", 0.162, 0.0425, 0.7976], ["Zn", 0.0861, 0.9434, 0.224], ["Zn", 0.9525, 0.0318, 0.0095], ["O", 0.5192, 0.4989, 0.2403], ["O", 0.6697, 0.0158, 0.2716], ["Zn", 0.7644, 0.8493, 0.5817], ["Zn", 0.8407, 0.8169, 0.092], ["Ta", 0.6589, 0.7047, 0.929], ["Zn", 0.6319, 0.428, 0.7777], ["Zn", 0.2463, 0.6765, 0.6836], ["Zn", 0.1612, 0.7239, 0.1534], ["O", 0.2583, 0.4963, 0.6449], ["Ta", 0.6467, 0.6071, 0.2456], ["Zn", 0.9048, 0.0873, 0.5483], ["Zn", 0.4186, 0.3179, 0.9253], ["Zn", 0.3422, 0.3282, 0.3972], ["O", 0.3825, 0.662, 0.4201], ["O", 0.6148, 0.5955, 0.4226], ["O", 0.1609, 0.695, 0.5329], ["O", 0.9285, 0.1229, 0.3863], ["O", 0.2522, 0.4609, 0.3543], ["Ta", 0.1617, 0.8811, 0.9105], ["O", 0.4584, 0.0067, 0.1844], ["O", 0.5904, 0.3114, 0.9912], ["O", 0.1266, 0.2759, 0.1496], ["Zn", 0.2812, 0.4963, 0.0395], ["O", 0.7393, 0.282, 0.7811], ["Ta", 0.7064, 0.2168, 0.9256], ["O", 0.5728, 0.7595, 0.2616], ["O", 0.9545, 0.213, 0.6393], ["Ta", 0.5337, 0.1196, 0.2894], ["O", 0.132, 0.7409, 0.9865], ["O", 0.8098, 0.8651, 0.4094], ["O", 0.7698, 0.4944, 0.226], ["Zn", 0.2455, 0.5596, 0.4843], ["Zn", 0.3724, 0.5701, 0.2779], ["Ta", 0.9827, 0.3205, 0.0388], ["Ta", 0.0461, 0.2245, 0.3026], ["O", 0.5892, 0.0929, 0.8943], ["O", 0.149, 0.9866, 0.0477], ["O", 0.4794, 0.3645, 0.7778], ["Zn", 0.0506, 0.1673, 0.7675], ["O", 0.3774, 0.3715, 0.0878], ["Zn", 0.84, 0.0154, 0.2936], ["Zn", 0.7634, 0.6184, 0.681], ["O", 0.0242, 0.6535, 0.246], ["O", 0.2603, 0.4379, 0.8922], ["Zn", 0.2485, 0.9742, 0.6713], ["Zn", 0.7767, 0.3251, 0.2691], ["O", 0.9922, 0.9036, 0.8956], ["O", 0.5248, 0.8615, 0.4791], ["Zn", 0.3161, 0.9442, 0.1186], ["Ta", 0.1461, 0.4384, 0.7818], ["O", 0.1682, 0.2907, 0.7141], ["O", 0.8648, 0.6808, 0.9956], ["O", 0.6348, 0.6294, 0.0791], ["O", 0.5066, 0.7355, 0.8981], ["O", 0.4627, 0.382, 0.497], ["Zn", 0.6944, 0.9655, 0.9031], ["O", 0.662, 0.7251, 0.6012], ["Ta", 0.5136, 0.7043, 0.516], ["O", 0.0152, 0.3959, 0.8828], ["Zn", 0.1916, 0.1295, 0.9488], ["O", 0.6838, 0.8555, 0.0389], ["O", 0.9059, 0.6267, 0.4695], ["Zn", 0.893, 0.5759, 0.1274], ["O", 0.1716, 0.2366, 0.4368], ["O", 0.9127, 0.2447, 0.1947], ["O", 0.3351, 0.914, 0.9484], ["Zn", 0.8938, 0.8644, 0.7699], ["O", 0.2288, 0.823, 0.7639], ["Zn", 0.0167, 0.6248, 0.6121], ["O", 0.1052, 0.6014, 0.7771], ["O", 0.3459, 0.1679, 0.9779], ["Zn", 0.4195, 0.8204, 0.7914], ["O", 0.9978, 0.448, 0.6109], ["Zn", 0.2088, 0.8227, 0.4208], ["O", 0.4207, 0.6989, 0.6557], ["O", 0.8231, 0.3125, 0.0088], ["O", 0.1433, 0.0897, 0.2745], ["O", 0.2549, 0.5911, 0.1612], ["O", 0.7258, 0.4642, 0.6314], ["Zn", 0.4586, 0.9939, 0.5563], ["Zn", 0.4277, 0.051, 0.879], ["Zn", 0.5392, 0.3722, 0.1386], ["Zn", 0.1153, 0.4913, 0.2511], ["O", 0.233, 0.8482, 0.2389], ["Ta", 0.9238, 0.7398, 0.3543], ["O", 0.4216, 0.9769, 0.7194], ["O", 0.8045, 0.0857, 0.9572], ["Zn", 0.6509, 0.8682, 0.3598], ["O", 0.2776, 0.9645, 0.5037], ["O", 0.0332, 0.1812, 0.95], ["Zn", 0.983, 0.6644, 0.8766], ["Zn", 0.5677, 0.8881, 0.15], ["Zn", 0.089, 0.3136, 0.5594], ["O", 0.0189, 0.3797, 0.3562], ["O", 0.731, 0.8265, 0.8244], ["Zn", 0.8484, 0.347, 0.6578], ["O", 0.6883, 0.5742, 0.8393], ["O", 0.0177, 0.4658, 0.1052]]}, "run_times": ["r²SCAN and HSE06 on the channel's crystal in our DFT code (8 atoms): 59 s on 16 vCPUs (AMD EPYC).", "melt, quench and vibrations of the glass with PET-MAD, 6 runs (115 atoms): 2,824 to 3,117 s each on 4 vCPUs (AMD EPYC).", "r²SCAN relaxation of the glass in our DFT code, 6 runs (115 atoms): 147 to 1,244 s each on 16 vCPUs (AMD EPYC, Intel Xeon).", "levels of the glass in our DFT code, once with HSE06 and twice with dielectric-dependent PBE0, 6 runs (115 atoms): 307 to 850 s each on 16 vCPUs (AMD EPYC, Intel Xeon).", "melt and quench of the insulator on the channel with PET-MAD, 10 runs (307 atoms): 701 to 1,965 s each on 16 vCPUs (AMD EPYC, Intel Xeon).", "r²SCAN relaxation of the stack in our DFT code, 10 runs (307 atoms): 619 to 1,756 s each on 16 vCPUs (AMD EPYC, Intel Xeon)."]}